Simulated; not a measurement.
{"material": "a (001) superlattice of perovskite CaTiO₃ and CaZrO₃, with 1 and 1 planes of cations in turn, stress-free", "wanted": "its permittivity, soft modes and gap, as a capacitor's dielectric", "series": ["a (001) superlattice of perovskite CaTiO₃ and another oxide, with 1 and 1 planes of cations in turn, stress-free: that oxide changes", "a (hkl) superlattice of perovskite CaTiO₃ and CaZrO₃, with 1 and 1 planes of cations in turn, stress-free: the layers' plane changes"], "method": "Plane-wave PAW DFT in VASP 6.6.1 (a patched build, r10 and r13), at 0 K and without spin, in a neutral periodic cell, Ca₈Ti₄Zr₄O₂₄. It has a cutoff of 600 eV, mostly the GW potentials, a correction for Pulay stress, and 8 k-points, moved a quarter of a step off Γ. The learned potential PET-MAD searched for distortions from 34 shaken starts, and PBEsol relaxed its lowest 3 minima and went on from the lowest. Each functional relaxed the atoms and the lattice itself, and went on downhill wherever a vibration at Γ was unstable, alone or with a strain, whose stiffness was taken from the learned potential. So only distortions with this cell's period were tried. PBEsol then relaxed the cell again from forms in which some or all of its oppositely polarised chains of octahedra were made parallel. None ended in another form of this phase that was clearly lower. Force constants are by central differences: along all 117 directions in PBEsol, and along the soft and polar ones (19 in r²SCAN+rVV10 and 26 in the LDA) in the others, with PBEsol's between the rest. Optical permittivities and Born charges are by perturbation theory, which VASP doesn't have for meta-GGAs. So each permittivity that is labelled r²SCAN+rVV10 has that functional's structure and forces, but PBEsol's optical part and Born charges on that structure. For fields of 1 MV/cm, the atoms are relaxed at fixed strain under the field's forces on their zero-field Born charges, with the symmetry that the field leaves. Gaps are on a finer mesh through Γ. A hybrid's is for the r²SCAN+rVV10 structure, as PBEsol's gap there plus the hybrid's change from it on a coarse mesh. The dielectric-dependent hybrid is PBE0 with its share of exact exchange set to 1 over PBEsol's mean optical permittivity there. In the LDA the force constants and the relaxations in a field have a real-space grid twice as fine as the structure's, since the force on Zr is sensitive to it.", "definitions": "Permittivities are relative and at fixed strain, for one domain with classical ions at 0 K, and have no part from moving walls, hopping defects or carriers. a, b and c are the conventional axes of the ideal perovskite structure, as this cell deforms them. Where it shears them, values along a, b and c are along the three perpendicular directions that lie nearest to them. A mean is a third of the trace. A numerical range is for every force constant being 0.1 eV/Å² stiffer or softer, and a permittivity is given as over a value where a direction that carries a dipole is too flat to resolve. The permittivity between two fields is the change in electric displacement over the change in field, each applied to the relaxed cell. An axis's soft mode is the lowest transverse vibration that gives at least a tenth of the ions' permittivity along it, or else the one that gives most. Where several give about a tenth, a slight change in the forces can change which that is. A negative frequency is an imaginary one. A polar distortion is one that allows a polarisation which the ions on their ideal sites wouldn't, and may be only a dopant's off-centring. Shifts are from the nearest ideal sites, less the anions' mean shift. Their polarisation has no part from the electrons, and includes that of the atoms that move around a dopant or vacancy, which isn't ferroelectricity. Space groups hold within 0.012 Å, and coordinations are Hoppe's effective ones. A cell's framework is the bonds of the cations on Ti's sites, up to 1.3 times each one's mean length. The cell counts as its phase while it keeps most of the ideal framework's bonds, gains few others, and keeps roughly its shape, so it may be tilted, distorted, or rebuilt around a dopant.", "known_errors": ["Against measurements, where the first method is judged by marks that were set beforehand. In these checks alone, a cell with any polar distortion counts as having a 1/ε of 0, since none of the measured crystals is ferroelectric.", "1/ε of titanates and KTaO₃ at room temperature, in r²SCAN+rVV10, PBEsol and the LDA: 5 values are off by a mean 46%, 61% and 32%, or with signs −43%, −61% and −12% (mark 20%). That misses. Scored again afterwards, with each polar cell's own permittivity: 5 values are off by a mean 36%, 42% and 32%, or with signs −33%, −41% and −12%.", "1/ε of rutile, titanates and BaZrO₃ under 50 K, in r²SCAN+rVV10, PBEsol and the LDA: 6 values are off by a mean 32%, 49% and 31%, or with signs −27%, −49% and −2.7% (mark 20%). That misses.", "1/ε between undoped oxides or their axes, in r²SCAN+rVV10, PBEsol and the LDA: 20 changes are off by 23%, 24% and 26% of their mean size (mark 50%); the sign is right in 20, 20 and 20 of 20 (mark 80%). That passes. Scored again afterwards, with each polar cell's own permittivity: 20 changes are off by 24%, 26% and 26% of their mean size; the sign is right in 20, 19 and 20 of 20.", "Whether a crystal, alloy or strained film is ferroelectric when cold, in r²SCAN+rVV10, PBEsol and the LDA: it's right in 17, 15 and 17 of 19 (mark 80%). That passes.", "SrTiO₃'s permittivity between ±1 MV/cm at room temperature, from a fit that is probably extrapolated, and which of two directions in rutile a field lowers more, in r²SCAN+rVV10, PBEsol and the LDA: 1 value is off by 39%, 54% and 17%, or with signs 39%, 54% and 17% (mark 30%); the sign is right in 1, 1 and 1 of 1 (mark 100%). That misses.", "Undoped oxides' soft modes at room temperature, in r²SCAN+rVV10, PBEsol and the LDA: 11 values are off by a mean 17%, 27% and 15%, or with signs −14%, −27% and −9% (mark 15%). That misses.", "Undoped oxides' lattice constants at room temperature, in r²SCAN+rVV10, PBEsol and the LDA: 12 values are off by a mean 0.2%, 0.3% and 1.2%, or with signs −0.2%, −0.3% and −1.2% (mark 0.5%). That passes.", "Undoped oxides' optical permittivity, which for the first method is PBEsol's on its structure, in r²SCAN+rVV10, PBEsol and the LDA: 7 values are off by a mean 15%, 16% and 15%, or with signs 15%, 16% and 15% (mark 10%). That misses.", "Undoped oxides' gaps, mostly optical ones, in HSE06, the dielectric-dependent hybrid, r²SCAN+rVV10, PBEsol and the LDA: 18 values are off by a mean 8%, 6%, 29%, 42% and 40%, or with signs −2.6%, 3.0%, −29%, −42% and −40% (mark 10%); 11 changes are off by 38%, 20%, 38%, 48% and 43% of their mean size (mark 50%); the sign is right in 10, 11, 10, 9 and 10 of 11 (mark 80%). That passes.", "No superlattice has a check against measurements.", "Undoped CaTiO₃'s permittivity in r²SCAN+rVV10 is about 290 to 590 along its axes, against a measured 170 at room temperature (quoted by Železný and others).", "A ferroelectric cell's permittivity is that of one frozen domain. So a dopant or strain that makes it more polar can lower it here, and yet raise it at room temperature, by bringing the Curie point nearer. No such permittivity has a check against measurements.", "A finer k-mesh moved a soft mode's force constant by up to 0.1 eV/Å² in rutile, anatase and SrTiO₃, which is about 3% of a permittivity of 100, and 30% of one of 1,000. Equivalent axes can differ by as much. Four cases were repeated whole on finer meshes, which moved their gaps by under 1%.", "In the first 63 repeats in Quantum ESPRESSO, with other potentials, PBEsol's 1/ε differed by a median 3%. Soft crystals differed more: KTaO₃'s permittivity was about 330 here and 2,500 there, and BaO's 109 and 75.", "The learned potential slightly favours polar forms. Of the first 135 cells that were searched again from another seed, two ended lower, by 1 and 4 meV per formula unit. "], "doubts": ["Some of these results are doubtful; see the notes after them."], "static_permittivity_normal_to_the_layers": {"r²SCAN+rVV10": 46.9, "PBEsol": 50.5, "LDA": 46.1}, "static_permittivity_along_a_b_c": {"r²SCAN+rVV10": [57.5, 39.1, 46.9], "PBEsol": [57.4, 38.0, 50.5], "LDA": [92.1, 51.8, 46.0]}, "mean_static_permittivity": {"r²SCAN+rVV10": 47.8, "PBEsol": 48.6, "LDA": 63.3}, "optical_permittivity_along_a_b_c": {"PBEsol on the r²SCAN+rVV10 structure": [5.16, 5.21, 5.29], "PBEsol": [5.13, 5.19, 5.28], "LDA": [5.27, 5.32, 5.35]}, "normal to the layers": {"static_permittivity's_numerical_range": {"r²SCAN+rVV10": [45.8, 48.0], "PBEsol": [49.1, 51.9], "LDA": [45.0, 47.3]}, "permittivity_between_fields_of_±1_MV_per_cm": {"r²SCAN+rVV10": 46.5, "PBEsol": 50.0, "LDA": 45.8}, "polarisation_gained_in_each_field_uC_per_cm2": {"r²SCAN+rVV10": [4.03, 4.03], "PBEsol": [4.34, 4.34], "LDA": [3.97, 3.97]}, "energy_stored_in_each_field_J_per_cm3": {"r²SCAN+rVV10": [2.0, 2.0], "PBEsol": [2.16, 2.16], "LDA": [1.97, 1.97]}}, "soft_mode_along_a_b_c_per_cm": {"r²SCAN+rVV10": [80, 143, 132], "PBEsol": [74, 197, 128], "LDA": [67, 134, 128]}, "its_share_of_the_ions'_permittivity": {"r²SCAN+rVV10": [0.13, 0.15, 0.17], "PBEsol": [0.13, 0.25, 0.15], "LDA": [0.14, 0.22, 0.11]}, "the_cell's_lowest_and_highest_optical_vibration_per_cm": {"PBEsol": [74, 784]}, "gap_eV": {"r²SCAN+rVV10": 3.09, "PBEsol": 2.72, "LDA": 2.49, "HSE06": 4.28, "dielectric-dependent hybrid": 4.48}, "dielectric-dependent_hybrid's_share_of_exact_exchange": 0.192, "space_group": {"r²SCAN+rVV10": "P2_1, with a polar distortion", "PBEsol": "P2_1, with a polar distortion", "LDA": "P2_1, with a polar distortion"}, "a_b_c_A": {"r²SCAN+rVV10": [3.909, 3.919, 3.907], "PBEsol": [3.904, 3.914, 3.898], "LDA": [3.857, 3.869, 3.868]}, "angles_deg": {"r²SCAN+rVV10": [88.4, 90.0, 90.0], "PBEsol": [88.3, 90.0, 90.0], "LDA": [88.1, 90.0, 90.0]}, "volume_per_formula_unit_A3": {"r²SCAN+rVV10": 59.82, "PBEsol": 59.53, "LDA": 57.69}, "mean_polar_shift_of_Ti_along_a_b_c_A": {"r²SCAN+rVV10": [-0.094, 0.0, 0.0], "PBEsol": [-0.101, 0.0, 0.0], "LDA": [-0.067, 0.0, 0.0]}, "polarisation_of_the_ions'_shifts_by_formal_charges_uC_per_cm2": {"r²SCAN+rVV10": 6.5, "PBEsol": 6.9, "LDA": 4.4}, "mean_angle_at_the_anions_that_join_octahedra_deg": {"r²SCAN+rVV10": 148.9, "PBEsol": 148.6, "LDA": 148.0}, "what_explains_them_in_r²SCAN+rVV10": {"by_element": {"Ca": {"mean_bond_A": 2.45, "shortest_bond_A": 2.291, "coordination": 6.9, "largest_shift_A": 0.36, "mean_PBEsol_born_charge_along_a_b_c_e": [2.39, 2.46, 2.43]}, "Ti": {"mean_bond_A": 1.954, "shortest_bond_A": 1.878, "coordination": 5.5, "largest_shift_A": 0.13, "mean_PBEsol_born_charge_along_a_b_c_e": [6.1, 6.04, 5.94]}, "Zr": {"mean_bond_A": 2.08, "shortest_bond_A": 2.063, "coordination": 6.0, "largest_shift_A": 0.02, "mean_PBEsol_born_charge_along_a_b_c_e": [5.78, 5.94, 6.43]}, "O": {"largest_shift_A": 0.7, "mean_PBEsol_born_charge_along_a_b_c_e": [-2.78, -2.82, -2.87]}}, "framework's_bonds": {"ideal": 48, "lost": 0, "new": 0}, "valence_edge": {"over_the_mean_potential_at_the_oxygen_cores_eV": 121.69, "elements'_shares": {"O": 0.96}}, "conduction_edge": {"over_the_mean_potential_at_the_oxygen_cores_eV": 124.77, "elements'_shares": {"Ti": 0.91, "O": 0.07}}}, "changes": {"from": "perovskite CaTiO₃, stress-free", "1000 over the mean static permittivity": {"r²SCAN+rVV10": 18.9, "PBEsol": 20.4, "LDA": 10.6, "methods_agree_on_the_sign": "yes", "note": "In PBEsol this change is only an estimate, since a direction in the cell that it's compared with is too flat to resolve. With a force constant of 0.02 eV/Å² there, 1000 over that cell's permittivity is 0.2, but it could be from 0 to 0.9."}, "the gap, in eV": {"r²SCAN+rVV10": 0.25, "PBEsol": 0.29, "LDA": 0.07, "HSE06": 0.31, "dielectric-dependent hybrid": 0.62, "methods_agree_on_the_sign": "yes"}}, "r²SCAN+rVV10_structure": {"cell_A": [[7.819, 0.0, 0.0], [0.0, 7.836, 0.113], [0.0, 0.113, 7.812]], "fractional_positions": {"Ca": "0.0006 0.9661 0.9981; 0.9981 0.9850 0.4572; 0.0007 0.4776 0.9829; 0.9983 0.4712 0.4663; 0.4983 0.0288 0.0337; 0.5007 0.0224 0.5171; 0.4981 0.5150 0.0428; 0.5006 0.5339 0.5019", "Ti": "0.2386 0.2406 0.2456; 0.2409 0.7381 0.2546; 0.7386 0.2594 0.2544; 0.7409 0.7619 0.2454", "Zr": "0.2503 0.2509 0.7489; 0.2512 0.7511 0.7490; 0.7503 0.2491 0.7511; 0.7512 0.7489 0.7510", "O": "0.2981 0.3009 0.0097; 0.0029 0.2913 0.2177; 0.2180 0.0049 0.2042; 0.2023 0.2022 0.4897; 0.0007 0.2076 0.8259; 0.3177 0.9998 0.7985; 0.2031 0.7076 0.0116; 0.0059 0.7292 0.3037; 0.2839 0.5037 0.2952; 0.3045 0.7960 0.4878; 0.0011 0.8347 0.7184; 0.1832 0.5024 0.7003; 0.7023 0.2978 0.0103; 0.5029 0.2087 0.2823; 0.7839 0.9963 0.2048; 0.7981 0.1991 0.4903; 0.5007 0.2924 0.6741; 0.6832 0.9976 0.7997; 0.8045 0.7040 0.0122; 0.5059 0.7708 0.1963; 0.7180 0.4951 0.2958; 0.7031 0.7924 0.4884; 0.5011 0.6653 0.7816; 0.8177 0.5002 0.7015"}}, "notes_on_the_results": {"doubts": ["In r²SCAN+rVV10, PBEsol and the LDA the cell is polar, so its permittivity may be a frozen ferroelectric's, and far from that at room temperature."]}, "run_times": ["a search with the learned potential PET-MAD, 3 runs (20 to 40 atoms): 64 to 137 s each on 16 vCPUs (AMD EPYC, Intel Xeon).", "PBEsol relaxation in VASP, 6 runs (40 atoms): 276 to 941 s each on 32 vCPUs (AMD EPYC, Intel Xeon).", "PBEsol forces on displaced atoms in VASP, 7 runs (40 atoms): 1,086 to 2,579 s each on 32 vCPUs (AMD EPYC, Intel Xeon).", "r²SCAN+rVV10 relaxation in VASP (40 atoms): 2,019 s on 32 vCPUs (Intel Xeon).", "PBEsol permittivity and Born charges by perturbation theory in VASP, 2 runs (40 atoms): 1,884 to 2,758 s each on 32 vCPUs (Intel Xeon).", "r²SCAN+rVV10 forces on displaced atoms in VASP, 5 runs (40 atoms): 1,009 to 1,719 s each on 32 vCPUs (AMD EPYC, Intel Xeon).", "r²SCAN+rVV10 relaxation under constant forces in VASP (40 atoms): 1,541 s on 32 vCPUs (AMD EPYC).", "PBEsol relaxation under constant forces in VASP (40 atoms): 283 s on 32 vCPUs (Intel Xeon).", "LDA relaxation in VASP (40 atoms): 302 s on 32 vCPUs (AMD EPYC).", "LDA forces on displaced atoms in VASP, 9 runs (40 atoms): 263 to 2,178 s each on 32 vCPUs (AMD EPYC, Intel Xeon).", "LDA permittivity and Born charges by perturbation theory in VASP (40 atoms): 2,558 s on 32 vCPUs (AMD EPYC).", "LDA relaxation under constant forces in VASP, 2 runs (40 atoms): 353 to 439 s each on 32 vCPUs (AMD EPYC).", "r²SCAN+rVV10 levels on a fine mesh in VASP (40 atoms): 814 s on 32 vCPUs (Intel Xeon).", "PBEsol levels on a fine mesh in VASP, 2 runs (40 atoms): 566 to 586 s each on 32 vCPUs (AMD EPYC).", "LDA levels on a fine mesh in VASP (40 atoms): 356 s on 32 vCPUs (Intel Xeon).", "HSE06 single point in VASP, 3 runs (20 to 40 atoms): 455 to 1,063 s each on 32 vCPUs (AMD EPYC, Intel Xeon).", "dielectric-dependent hybrid single point in VASP (40 atoms): 907 s on 32 vCPUs (Intel Xeon).", "PBEsol relaxation in VASP, 4 runs (20 atoms): 86 to 145 s each on 16 vCPUs (AMD EPYC, Intel Xeon).", "PBEsol forces on displaced atoms in VASP, 4 runs (20 atoms): 560 to 636 s each on 16 vCPUs (AMD EPYC).", "r²SCAN+rVV10 relaxation in VASP, 2 runs (20 atoms): 630 to 686 s each on 16 vCPUs (AMD EPYC).", "PBEsol permittivity and Born charges by perturbation theory in VASP, 2 runs (20 atoms): 764 to 872 s each on 16 vCPUs (AMD EPYC).", "r²SCAN+rVV10 forces on displaced atoms in VASP, 5 runs (20 atoms): 498 to 1,066 s each on 16 vCPUs (AMD EPYC, Intel Xeon).", "LDA relaxation in VASP, 2 runs (20 atoms): 141 to 154 s each on 16 vCPUs (AMD EPYC).", "LDA forces on displaced atoms in VASP, 3 runs (20 atoms): 151 to 623 s each on 16 vCPUs (AMD EPYC).", "PBEsol levels on a fine mesh in VASP, 2 runs (20 atoms): 107 to 126 s each on 16 vCPUs (AMD EPYC, Intel Xeon)."]}